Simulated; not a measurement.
{"formula": "Mg3ZnO4", "space_group": "Pmmm", "property": "point defect", "of": {"defect": "Al on Zn's site"}, "method": {"name": "r²SCAN supercell at one k-point, searched from several starting structures in PBEsol, corrected for its size, and set against HSE06's band edges", "program": "VASP 6.6.1, with our DFT code for the band edges and the permittivity, and pydefect 0.10.1 for the correction"}, "notes": ["Charges from +1 to −1 were calculated, in a supercell of 96 atoms whose images lie 10.3 Å apart. There, at one mean-value k-point, away from Γ, VASP relaxed ten defect structures with PBEsol, and then, with r²SCAN, the best at each charge that the defect held. A relaxation stops, often at its first step in the second functional, once it is predicted to gain under 4 meV more in the first or 8 meV in the second, and that gain is counted. One that runs out of steps may have up to 50 meV left. The size correction (after Kumagai and Oba) uses a static permittivity of 11.9 to 13.0 by axis.", "The remaining notes are on the crystal's structure and ground state.", "The gap in r²SCAN is typically 20 to 30% too narrow, by our tests."], "caution": "Some of these results are doubtful; see the notes after them.", "values": {"host_band_gap_eV": 4.88, "stable_charges": [1, 0], "transition_levels": [{"charges": "+1/0", "above_valence_band_eV": 4.85, "below_conduction_band_eV": 0.03, "kind": "shallow donor"}], "formation_energy_with_fermi_level_at_valence_band_top_eV": {"+1": -2.53, "0": 2.31}, "formation_energy_with_fermi_level_in_mid_gap_eV": -0.09, "growth_for_these_energies": {"favours_the_defect": "most", "chemical_potentials_from_elements_at_0_K_eV": {"Al": -3.59, "Zn": 0.0}, "in_equilibrium_with": ["the phases into which the crystal would decompose, in its place", "elemental Zn", "solid ZnO from the Materials Project", "solid ZnAl₂O₄ from the Materials Project"]}}, "structure": {"cell": {"a": 2.988, "b": 4.219, "c": 5.968}, "sites": [["Mg", "1a", 0, 0, 0], ["Mg", "2t", 0.5, 0.5, 0.2501], ["Zn", "1c", 0, 0, 0.5], ["O", "1e", 0, 0.5, 0], ["O", "1g", 0, 0.5, 0.5], ["O", "2s", 0.5, 0, 0.2447]], "relaxed_in": "r²SCAN", "starting_structure": "a calculated one from the Alexandria database"}, "ground_state": {"method": "r²SCAN", "program": "our DFT code", "energy_above_hull_meV_per_atom": 23, "magnetic_order": "none"}, "notes_on_the_results": {"notes": ["Aligned by the mean electrostatic potential, HSE06's valence-band top lies 0.97 eV below r²SCAN's, and its conduction-band bottom 0.17 eV above r²SCAN's, whose gap is 3.74 eV with the supercell's settings. Unless it is said below, a deep level stays put while those edges move, so its depth changes by that edge's shift.", "The level (+1/0) is shallow: no deeper state of its electron was found by a search that began in PBEsol, and a hydrogen-like model with a calculated band mass of 0.34 free-electron masses binds it by roughly 0.03 eV.", "At a charge of +1, it has 6 O at 1.94 to 1.99 Å, where Zn had 6 O at 2.13 Å.", "These energies put the crystal 23 meV per atom above its competing phases of other formulas, which is within the functional's error, so it is taken as level with them, which narrows the chemical potentials' range or fixes them.", "At a charge of −1 the extra electrons spread widely from each of the search's usual starting structures that settled in PBEsol, whose conduction band lies too low. So four distorted starting structures were relaxed again at a k-point where that band lies 1.02 eV higher. None gave a settled structure with those electrons localised in the gap. A DX centre isn't ruled out.", "O₂ is taken as no richer than at 1000 K and 1 bar, and all else is at 0 K. With the Fermi level less than 2.53 eV above the valence-band top its energy is below zero, so it would form until it had pushed the Fermi level back.", "Only the nearest neighbours are listed, so longer bonds may be left out. HSE06 often makes so wide a gap too narrow, by a few tenths of an eV or, in the widest, by over 2 eV, so levels may lie further from one edge or both than is given, and one just inside the true gap may be missed. The edges' error also passes into the formation energies of charged states, and of those with a shallow or localised carrier.", "Another form of this crystal is 1 meV per atom lower, so this one may be unstable to a distortion that this supercell can't hold."], "on_the_method": {"known_error": "Twenty donors' levels were 0.15 eV from measured ones on average, but the seven deeper than 0.1 eV were 0.4 off and the worst 1.4; formation energies were 0.5 eV off for Schottky and Frenkel pairs, nearly all in halides, and a like calculation of neutral oxygen vacancies was 0.8 eV off."}}, "run_times": {"this_property": ["Our DFT code, r²SCAN single point (8 atoms, 120 k-points): 6 s on 4 vCPUs (AMD EPYC).", "Our DFT code, HSE06 single point with band energies (8 atoms, 108 k-points, bands at 4 k-points): 30 s on 16 vCPUs (AMD EPYC).", "Our DFT code, r²SCAN single point with band energies (8 atoms, 256 k-points, bands at 4 k-points): 6 s on 4 vCPUs (AMD EPYC).", "Our DFT code, r²SCAN DFPT Γ-point phonons, permittivity and Born charges with their ground state (8 atoms, 120 k-points, further k-points of its own for the field's response): 13 s on 16 vCPUs (AMD EPYC).", "pydefect, finite-size charge corrections, 9 runs: 2 to 3 s each on 4 vCPUs, summing to 22 s.", "Its runs, timed or not, include those on the perfect crystal, and any on an element, but not those behind its hull of competing phases."]}}